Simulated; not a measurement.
{"formula": "NiGa2Cl8", "space_group": "C2/c", "property": "Bader charges", "method": {"name": "r²SCAN+U+rVV10 (U = 2.4 eV on Ni), with Bader's analysis of the density", "program": "our DFT code", "known_error": "In our tests on over 100 crystals, our DFT code's and VASP's mean charges of an element differed by 0.01 e in the median, and by about 0.3 e at most, in perchlorates, where our DFT code's match a calculation with all the electrons."}, "notes": ["A Bader charge is not an oxidation state: in a salt it's usually smaller, and in an alloy it also counts how the atoms share the space.", "Our own script averages the atoms' charges, and gives any maximum of the density on a bond between two like atoms of a non-metal or metalloid to those atoms.", "The remaining notes are on the crystal's structure and ground state.", "In our tests on five chlorides and bromides, the gap in r²SCAN with a U was up to 1.5 eV too narrow.", "r²SCAN+U+rVV10 can choose the wrong magnetic order, or give one to a crystal that really has none."], "caution": "The crystal's structure or ground state is in some doubt; see the notes after the results.", "values": {"mean_charges_e": {"Ni": 1.18, "Ga": 1.65, "Cl": -0.56}, "mean_basin_volumes_Å3": {"Ni": 10.2, "Ga": 10.9, "Cl": 29.6}}, "structure": {"cell": {"a": 16.853, "b": 7.423, "c": 11.56, "beta": 131.81}, "sites": [["Ni", "4e", 0, -0.0078, 0.25], ["Ga", "8f", 0.0881, 0.2533, 0.5358], ["Cl", "8f", 0.0735, 0.223, 0.1963], ["Cl", "8f", 0.0866, 0.248, 0.725], ["Cl", "8f", 0.1557, 0.0057, 0.5227], ["Cl", "8f", 0.1654, 0.4938, 0.5565]], "relaxed_in": "r²SCAN+U+rVV10 (U = 2.4 eV on Ni)", "starting_structure": "a calculated one from the Materials Project"}, "ground_state": {"method": "r²SCAN+U+rVV10", "program": "our DFT code", "energy_above_hull_meV_per_atom": 0, "magnetic_order": "antiferromagnetic", "kind_of_order_is_decided_in_this_method": false}, "notes_on_the_results": {"notes": ["The remaining notes are on the crystal's structure and ground state.", "The magnetic order is undecided, since the lowest states are too close to rank with confidence."]}, "run_times": {"this_property": ["Our DFT code, r²SCAN+U+rVV10 single point with Bader charges (22 atoms, 75 k-points, spin-polarised): 1.8 min on 16 vCPUs (AMD EPYC)."]}}